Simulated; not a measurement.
{"formula": "PdPtIn2", "space_group": "P4/mmm", "property": "orbital make-up of the electronic states", "method": {"name": "r²SCAN, with Löwdin's projections of the states", "program": "our DFT code", "known_error": "In our tests on 61 crystals, our DFT code and VASP agreed within 0.05 eV on a centre and 1 point on a share nine times in ten, but another choice of orbitals often changes a share by 10 to 60% of itself, and typically moves a centre by 0.1 eV, or by 0.3 for an early metal's d and 0.7 for a metal's p."}, "notes": ["Our DFT code projects the states on free atoms' orbitals, made orthogonal by Löwdin's method, and our own script averages over energy, so counts and shares are approximate.", "A shell's centre is the mean energy of the middle 80% of its filled states, over all its element's atoms, and its marks are the means around their 10% and 90% points. Its count includes its share of the bonds, so a formally empty shell has one too.", "Energies are from the Fermi level, and states are counted down to −12 eV, or −17 for In 5s and In 5p. A shell may have gaps between its marks, so its centre is a mean and needn't be a level. Weight in a distant band can pull a mark far out, and the centre too.", "Densities of states are of both spins, and are converged to about 5%, except beside narrow peaks and in dips. Those at the Fermi level are averaged over about 0.1 eV, so beside a steep edge they take in its tail.", "The rest of the states lies in shells that aren't named, such as most elements' outer s, or in no orbital, as between the atoms. Most metals' empty p shells aren't projected on, so their neighbours' counts and shares take in part of that weight.", "These states are calculated without spin–orbit coupling, which would split In 5p and Pt 5d."], "values": {"filled_shells": {"Pd 4d": {"electrons_per_atom": 9.4, "centre_eV": -3.35, "lower_mark_eV": -5.0, "upper_mark_eV": -2.0}, "Pt 5d": {"electrons_per_atom": 9.1, "centre_eV": -3.46, "lower_mark_eV": -5.3, "upper_mark_eV": -1.7}, "In 5s": {"electrons_per_atom": 1.0, "centre_eV": -7.04, "lower_mark_eV": -9.5, "upper_mark_eV": -2.7}, "In 5p": {"electrons_per_atom": 2.1, "centre_eV": -4.3, "lower_mark_eV": -8.2, "upper_mark_eV": -0.8}}, "states_at_the_fermi_level_per_eV_per_atom": 0.32, "mean_states_per_eV_per_atom_in_ranges_from_the_fermi_level": {"−1.5 to 0 eV": 0.42, "−0.3 to 0 eV": 0.34, "0 to 0.3 eV": 0.32, "0 to 1.5 eV": 0.27}, "shares_at_the_fermi_level_percent": {"In 5p": 40, "Pt 5d": 21, "Pd 4d": 16, "In 5s": 13, "the rest": 10}, "states_at_the_fermi_level_per_eV_per_atom_of_its_element": {"Pd 4d": 0.2, "Pt 5d": 0.26, "In 5s": 0.084, "In 5p": 0.26}}, "structure": {"cell": {"a": 4.584, "c": 3.342}, "sites": [["Pd", "1a", 0, 0, 0], ["Pt", "1c", 0.5, 0.5, 0], ["In", "2e", 0, 0.5, 0.5]], "relaxed_in": "r²SCAN", "starting_structure": "a calculated one from the Alexandria database"}, "ground_state": {"method": "r²SCAN", "program": "our DFT code", "energy_above_hull_meV_per_atom": 82, "magnetic_order": "none"}, "notes_on_the_results": {"notes": ["Within 1.5 eV of the Fermi level the density of states, per eV and atom and averaged over about 0.1 eV, is highest (0.55) at −1.30 eV. It stays above half of that from −1.48 to +0.53 eV. Within 1.5 eV of the Fermi level it is lowest (0.22) at the lower end of that range."]}, "run_times": {"this_property": ["Our DFT code, r²SCAN single point with density of states (4 atoms, 704 k-points, 3,920-point k-mesh for the density of states): 45 s on 4 vCPUs (Intel Xeon)."]}}